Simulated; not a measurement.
{"formula": "Ba3TeO6", "space_group": "R-3", "property": "orbital make-up of the electronic states", "method": {"name": "r²SCAN, with Löwdin's projections of the states", "program": "our DFT code", "known_error": "In our tests on 61 crystals, our DFT code and VASP agreed within 0.05 eV on a centre and 1 point on a share nine times in ten, but another choice of orbitals often changes a share by 10 to 60% of itself, and typically moves a centre by 0.1 eV, or by 0.3 for an early metal's d and 0.7 for a metal's p."}, "notes": ["Our DFT code projects the states on free atoms' orbitals, made orthogonal by Löwdin's method, and our own script averages over energy, so counts and shares are approximate.", "A shell's centre is the mean energy of the middle 80% of its filled states, over all its element's atoms, and its marks are the means around their 10% and 90% points. Its count includes its share of the bonds, so a formally empty shell has one too.", "What a shell has below the lowest energy that is counted, as in the 2s bands of N, O and F, is left out, so its count can be short.", "Energies are from the valence-band top, and states are counted down to −12 eV, or −17 for Ba 5p and Te 5s. A shell may have gaps between its marks, so its centre is a mean and needn't be a level. Weight in a distant band can pull a mark far out, and the centre too.", "The shares of the highest filled and the lowest empty state are means over any states that are degenerate with them. Those within 0.3 eV can differ, since a flatter band nearby can outweigh that state.", "The rest of the states lies in shells that aren't named, such as most elements' outer s, or in no orbital, as between the atoms. At the lowest empty state it is so large that the named shells are a poor description. Most metals' empty p shells aren't projected on, so their neighbours' counts and shares take in part of that weight.", "The empty d shell of Ba is projected on for the shares, and not for the counts.", "The d shell of Ba is wide enough to take in part of the neighbours' states, so its weight in the filled states can be too high.", "These states are calculated without spin–orbit coupling, which would split Ba 5p and Te 5p.", "The remaining notes are on the crystal's structure and ground state.", "The gap in r²SCAN is typically 20 to 30% too narrow, by our tests."], "caution": "The crystal's structure or ground state is in some doubt; see the notes after the results.", "structure": {"cell": {"a": 6.321, "c": 14.812}, "sites": [["Ba", "3a", 0, 0, 0], ["Ba", "6c", 0, 0, 0.2564], ["Te", "3b", 0, 0, 0.5], ["O", "18f", 0.0573, 0.454, 0.2425]], "relaxed_in": "r²SCAN", "starting_structure": "a calculated one, made by putting other elements into a structure from the Materials Project or the Crystallography Open Database and relaxing it with the learned potential PET-OMat"}, "values": {"filled_shells": {"Ba 5p": {"electrons_per_atom": 5.9, "centre_eV": -10.76, "lower_mark_eV": -11.2, "upper_mark_eV": -9.3}, "Te 5s": {"electrons_per_atom": 0.7, "centre_eV": -8.44, "lower_mark_eV": -11.0, "upper_mark_eV": -7.8}, "Te 5p": {"electrons_per_atom": 1.2, "centre_eV": -4.41, "lower_mark_eV": -5.5, "upper_mark_eV": -4.1}, "O 2p": {"electrons_per_atom": 5.2, "centre_eV": -1.65, "lower_mark_eV": -5.0, "upper_mark_eV": -0.3}}, "shares_within_0.3_eV_of_the_valence_band_top_percent": {"O 2p": 94, "Ba 5d": 3, "the rest": 3}, "shares_within_0.3_eV_of_the_conduction_band_bottom_percent": {"O 2p": 32, "Te 5s": 26, "Ba 5d": 23, "the rest": 18}, "shares_of_the_highest_filled_state_percent": {"O 2p": 95, "Ba 5d": 2, "the rest": 3}, "shares_of_the_lowest_empty_state_percent": {"O 2p": 26, "Te 5s": 17, "Ba 5d": 2, "the rest": 56}}, "ground_state": {"method": "r²SCAN", "program": "our DFT code", "energy_above_hull_meV_per_atom": 17, "magnetic_order": "none"}, "notes_on_the_results": {"notes": ["The highest energy at which Ba 5p holds most of the states is −10.02 eV, and the next band begins 1.45 eV above that.", "The remaining notes are on the crystal's structure and ground state.", "The crystal lies 17 meV per atom above another structure of this formula, one built by analogy with a form of Sr₃TeO₆, in space group P-1."]}, "run_times": {"this_property": ["Our DFT code, r²SCAN single point with density of states, 2 runs (10 atoms, 5×5×5 k-mesh, 11×11×11 k-mesh for the density of states): 15 to 17 s each on 16 vCPUs (AMD EPYC).", "Of these, the runs added for the analysis of the shells (methods run: r²SCAN) used 4.0 vCPU-minutes.", "Of these, the runs added for the analysis of the band edges (methods run: r²SCAN) used 4.5 vCPU-minutes.", "A calculation may also rest on runs that weren't added for it."]}}